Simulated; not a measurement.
{"formula": "Ba3P2S8", "space_group": "P-3m1", "property": "surface energy and band edges", "of": {"face": "(0 0 0 1)", "termination": "Ba, with 3 S at 0.53 Å beneath it as cut"}, "method": {"name": "r²SCAN+rVV10 on a slab, with HSE06 for the band edges that are marked so", "program": "dft", "known_error": "In our tests on ten faces, ionisation energies were on average 0.4 eV off in HSE06 and 0.8 in r²SCAN, and up to 1.1 and 1.7 too low (MgO), and seven faces' affinities 0.3 and 0.4 eV off on average, and up to 0.9 and 1.2; the surface energy is untested."}, "notes": ["The cut breaks 15.8 Ba–S (3.38 Å) bonds per nm², for the two new faces together.", "The slab is bare and stoichiometric. A learned potential (PET-OMat) chose its cut and starting positions, from which r²SCAN+rVV10 relaxed it, with its middle held. A reconstruction may have been missed.", "The remaining notes are on the crystal's structure and ground state.", "The gap in r²SCAN+rVV10 is typically 20 to 30% too narrow, by our tests."], "caution": "Some of these results are doubtful; see the notes after them.", "structure": {"cell": {"a": 6.623, "c": 8.668}, "sites": [["Ba", "1a", 0, 0, 0], ["Ba", "2d", "1/3", "2/3", 0.3688], ["P", "2d", "1/3", "2/3", 0.7828], ["S", "2d", "1/3", "2/3", 0.0149], ["S", "6i", 0.1689, 0.8311, 0.692]], "relaxed_in": "r²SCAN+rVV10", "starting_structure": "a calculated one from the Materials Project", "slab": {"atoms": 39, "thickness_A": 26.0, "surface_cell": {"a": 6.62, "b": 6.62, "gamma": 120.0}}}, "values": {"surface_energy_J_per_m2": 0.44, "ionisation_energy_eV": 4.31, "electron_affinity_eV": 2.03, "ionisation_energy_hse06_eV": 4.68, "electron_affinity_hse06_eV": 1.69, "gap_at_face_eV": 2.28, "tensile_surface_stress_averaged_over_directions_N_per_m": 0.4, "outer_atoms_move_out_from_slab_middle_A": {"Ba": -0.18}}, "ground_state": {"method": "r²SCAN+rVV10", "program": "dft", "energy_above_hull_meV_per_atom": 0, "magnetic_order": "none"}, "notes_on_the_results": {"notes": ["Relaxed in a learned potential, the crystal itself gains a little by distorting, which may have lowered this surface energy by up to 0.03 J/m²."]}, "run_times": {"this_property": ["The learned potential PET-OMat, first guess at the structure, which DFT may not use (13 atoms): 8 s on 4 vCPUs (Intel Xeon).", "The learned potential PET-OMat, screening and relaxations of candidate slabs, 3 runs (at most 128 atoms): from 42 s (1 face) to 6.7 min (12 faces) on 16 vCPUs (AMD EPYC), summing to 8.7 min.", "r²SCAN+rVV10 relaxation in a fixed cell, 6 runs (cell with vacuum): from 14 s (26 atoms, 9 k-points, 6 steps) to 61 s (78 atoms, 4 k-points, 6 steps) on 16 vCPUs (AMD EPYC), summing to 3.1 min.", "r²SCAN+rVV10 single point, 8 runs: from 10 s (39 atoms, 16 k-points, cell with vacuum) to 37 s (78 atoms, 6 k-points, cell with vacuum) on 16 vCPUs (AMD EPYC), summing to 2.8 min.", "r²SCAN+rVV10 single point, 4 runs: from 8 s (13 atoms, 48 k-points) to 24 s (26 atoms, 16 k-points, cell with vacuum) on 4 vCPUs (AMD EPYC), summing to 63 s.", "r²SCAN+rVV10 single point with band energies, 3 runs (cell with vacuum): from 17 s (39 atoms, 16 k-points, bands at 7 k-points) to 90 s (78 atoms, 6 k-points, bands at 17 k-points) on 16 vCPUs (AMD EPYC), summing to 2.9 min.", "r²SCAN+rVV10 single point with band energies (13 atoms, 36 k-points, bands at 1 k-point): 9 s on 4 vCPUs (AMD EPYC).", "HSE06 single point with band energies (13 atoms, 36 k-points, bands at 2 k-points): 20 s on 16 vCPUs (AMD EPYC).", "HSE06 single point, 3 runs (cell with vacuum): from 83 s (26 atoms, 4 k-points) to 10 min (52 atoms, 2 k-points) on 16 vCPUs (AMD EPYC), summing to 21 min.", "Together these used 11 vCPU-hours.", "These runs were for 3 cuts of its faces together."]}}